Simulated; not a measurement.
{"formula": "Sr2LaGaO5", "space_group": "Fmmm", "property": "Bader charges", "method": {"name": "r²SCAN, with Bader's analysis of the density", "program": "our DFT code", "known_error": "In our tests on over 100 crystals, our DFT code's and VASP's mean charges of an element differed by 0.01 e in the median, and by about 0.3 e at most, in perchlorates, where our DFT code's match a calculation with all the electrons."}, "notes": ["Sites are numbered by element in the order of the structure's list, and are given only where an element's atoms differ by 0.05 e or more.", "A Bader charge is not an oxidation state: in a salt it's usually smaller, and in an alloy it also counts how the atoms share the space.", "Our own script averages the atoms' charges, and gives any maximum of the density on a bond between two like atoms of a non-metal or metalloid to those atoms.", "The remaining notes are on the crystal's structure and ground state.", "The gap in r²SCAN is typically 20 to 30% too narrow, by our tests."], "structure": {"cell": {"a": 9.583, "b": 9.702, "c": 11.353}, "sites": [["Sr", "8f", 0.25, 0.25, 0.25], ["Sr", "8g", 0.1734, 0, 0], ["La", "8h", 0, 0.3208, 0], ["Ga", "8i", 0, 0, 0.2486], ["O", "8e", 0.25, 0.25, 0], ["O", "16m", 0, 0.1474, 0.1463], ["O", "16n", 0.1429, 0, 0.356]], "relaxed_in": "r²SCAN", "starting_structure": "a calculated one from the Materials Project"}, "values": {"mean_charges_e": {"Sr": 1.6, "La": 2.08, "Ga": 1.82, "O": -1.42}, "charges_of_unlike_sites_e": {"Sr1": 1.63, "Sr2": 1.57}, "mean_basin_volumes_Å3": {"Sr": 16.3, "La": 17.8, "Ga": 8.7, "O": 14.6}}, "ground_state": {"method": "r²SCAN", "program": "our DFT code", "energy_above_hull_meV_per_atom": 4, "magnetic_order": "none"}, "run_times": {"this_property": ["Our DFT code, r²SCAN single point with Bader charges (18 atoms, 144 k-points): 30 s on 4 vCPUs (AMD EPYC)."]}}